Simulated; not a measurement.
{"formula": "CuVO3", "space_group": "R-3", "property": "barrier to an ion's migration", "of": {"ion": "Cu", "charge": 1, "mechanism": "vacancy", "path": "the easiest that leads in all three directions"}, "method": {"name": "r²SCAN in a supercell, on paths from nudged elastic bands in the learned potential PET-MAD", "program": "The DFT code, with UPET 0.3.1 and ASE 3.30 for the paths", "known_error": "For vacancies of singly charged cations in eleven crystals in our tests, plain r²SCAN missed measured barriers by 0.1 eV on average, and at worst by 0.3 eV."}, "notes": ["The barrier is the least energy, above the lowest form of one isolated vacancy, at which the hops that were found join into one network in three directions. The energy to make the vacancy, its binding to other defects, and zero-point motion are left out.", "The supercell has 80 atoms and repeats every 9.9 Å, with the crystal's lattice held. The vacancy is made by removing Cu⁺, against a uniform background charge, so no polaron goes with it.", "The potential's own values come from structures that the learned potential PET-MAD relaxed and DFT didn't. The potential was trained on r²SCAN, and has no notion of charge.", "Fixed settings of the search for hops, unless a run says otherwise: BFGS relaxes the defect's forms to 0.015 eV/Å or for 150 steps, whichever comes first. A band starts with 5 to 9 images between its ends, and has springs of 1 eV/Å² and the improved tangent. FIRE moves it to 0.3 eV/Å or for 25 steps, and then, with its top image climbing and looser limits for the others, to 0.04 eV/Å or for 80 steps. A band that passes a resting place is split there. A top image that hasn't settled is then moved on its own, by BFGS. A hop is given up if its ends relax to other places, if over 0.12 eV/Å is left on its top image, or if an atom jumps over 2.2 Å between images. In a larger cell BFGS relaxes each form and saddle to 0.01 eV/Å or for 110 steps, with a saddle kept from moving along its band. Any band still running 120 minutes into the search is stopped, and so is any relaxation at 180 minutes.", "Fixed settings of DFT's correction of a hop: it takes up to 10 quasi-Newton steps, which start from the potential's force constants and move no atom over 0.2 Å. They end once the next is predicted to change the energy by under 0.02 eV, or 0.06 after the last that is allowed, and that change is added. A saddle whose first forces reach 0.15 eV/Å (rms) is also tested by a step off it, if any step is left.", "The remaining notes are on the crystal's structure and ground state.", "r²SCAN puts Cu's and Ag's filled d levels too high, so such a compound's gap is typically 0.8 to 1.5 eV too narrow, and can close."], "caution": "Some of these results are doubtful; see the notes after them.", "values": {"barrier_in_all_three_directions_eV": 0.7, "hops_calculated_in_DFT": [{"between": "two Cu sites", "length_Å": 2.93, "saddle_above_the_lowest_form_eV": 0.41}, {"between": "two Cu sites", "length_Å": 3.98, "direction": "along c", "saddle_above_the_lowest_form_eV": 0.7}], "neighbours_of_the_moving_ion": {"at_the_limiting_saddle": "3 O at 1.99 Å, 3 more O at 2.34 Å and 6 V at 2.88 to 2.96 Å", "nearest_other_atom_there": "O at 3.21 Å", "nearest_O_there_had_they_not_moved": "1.93 Å", "nearest_O_when_it_is_on_its_lattice_site": "6 at 2.02 to 2.24 Å"}, "by_the_learned_potential_alone": {"barrier_in_all_three_directions_without_size_correction_eV": 0.48, "energies_along_the_limiting_hop_without_size_correction_eV": [0.0, 0.14, 0.33, 0.47, 0.47, 0.48, 0.36, 0.16, 0.01], "limiting_hop_bows_by_Å": 0.0}}, "structure": {"cell": {"a": 4.929, "c": 14.059}, "sites": [["Cu", "6c", 0, 0, 0.1415], ["V", "6c", 0, 0, 0.3552], ["O", "18f", 0.0078, 0.37, 0.9237]], "relaxed_in": "r²SCAN", "starting_structure": "a calculated one from the Materials Project"}, "ground_state": {"method": "r²SCAN", "program": "dft", "energy_above_hull_meV_per_atom": 0, "magnetic_order": "none"}, "notes_on_the_results": {"notes": ["For the vacancy, DFT's energy is that of a structure which the potential relaxed and DFT didn't, since DFT's forces on it were already small.", "The barrier isn't corrected for the strain between the defect and its periodic copies, which is often worth 0.1 eV. The potential's correction, from a cell of 320 atoms (14.7 Å), wasn't applied, since the potential is too far from r²SCAN here.", "On the potential's vacancy and saddle, r²SCAN found forces of 0.07 eV/Å (rms). Relaxing the saddle in r²SCAN moved atoms by up to 0.03 Å. That took 1 step for the saddle.", "The easiest path, which crosses the crystal in the ab plane, takes 0.40 eV with a size correction, by a calculation that rests partly on structures which only the potential relaxed.", "In the supercell the potential has 0.37 eV for the saddle that limits its own easiest path, and on the same structures, with no atom moved, a second potential, PET-OMat, has 0.59 eV.", "The search follows a limited number of forms and hops, and can miss a lower path. Of 5 candidate hops, 2 were followed to a saddle."]}, "run_times": {"this_property": ["The learned potential PET-MAD, relaxations and nudged elastic bands for a vacancy's hops (79 atoms, at least 2 paths, minima and saddles relaxed again with 319 atoms): 88 s on 16 vCPUs (AMD EPYC).", "The learned potential PET-MAD, finite-difference Hessian to precondition DFT's steps, 3 runs (79 atoms): 67 to 73 s each on 4 vCPUs (AMD EPYC), summing to 3.5 min.", "r²SCAN single point, 3 runs (79 atoms, 9 k-points, charged cell): 25 to 39 s each on 4 vCPUs (AMD EPYC), summing to 99 s.", "r²SCAN single point, 2 runs (79 atoms, 9 k-points, charged cell): 22 to 28 s each on 16 vCPUs (AMD EPYC).", "Together these used 57 vCPU-minutes."]}}